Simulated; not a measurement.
{"formula": "SrLa2Ga2", "space_group": "P4/mbm", "property": "relaxed structure and formation energy", "method": {"name": "r²SCAN", "program": "dft", "known_error": "On alloys and other crystals with few anions or none in our tests, it missed measured formation enthalpies by 0.05 eV per atom and volumes by 1.5% on average. Its competing phases and elements may have used any of our builds. Put on one zero, their energies agreed within 0.13 meV per atom in nine of ten, but about one magnetic run in fifty ended in another state."}, "notes": ["The hull is built from a list of measured and predicted phases of these elements, in the same method. Most of those were relaxed by a learned potential and then loosely by DFT, which in a few left the potential's cell as it was.", "The states at the Fermi level are averaged over about 0.1 eV.", "Our list of phases has no other structure of this formula, so none was compared."], "caution": "Some of these results are doubtful; see the notes after them.", "values": {"formation_energy_eV_per_atom": -0.482, "energy_above_hull_meV_per_atom": 71, "cohesive_energy_eV_per_atom": 3.55, "band_gap_eV": 0.0, "states_at_fermi_level_per_eV_per_atom": 0.72, "unenhanced_sommerfeld_coefficient_mJ_per_K2_per_mol_of_atoms": 1.71, "density_g_per_cm3": 5.39, "volume_Å3_per_atom": 31.08, "magnetic_order": "antiferromagnetic", "kind_of_order_is_decided_in_this_method": true, "net_moment_μB_per_formula_unit": 0.0, "dimensions_of_bonding": 3, "is_polar": false, "nearest_neighbours_Å": {"Ga–Ga": 2.65, "La–Ga": 3.28, "Sr–Ga": 3.33}, "neighbours": {"Sr": "4 Ga at 3.33 Å and 8 La at 3.83 Å [distorted cuboctahedron]", "La": "6 Ga (4 at 3.28 and 2 at 3.42 Å), 4 Sr at 3.83 Å and 1 La at 3.92 Å", "Ga": "1 Ga at 2.65 Å, 6 La (4 at 3.28 and 2 at 3.42 Å) and 2 Sr at 3.33 Å"}, "lowest_mixture_of_other_formulas": [{"formula": "LaGa", "space_group": "Cmcm", "share_of_atoms": 0.8, "formation_energy_eV_per_atom": -0.69, "structure_is_from": "the Materials Project"}, {"formula": "Sr", "share_of_atoms": 0.2}], "energy_above_that_mixture_meV_per_atom": 71}, "structure": {"cell": {"a": 8.273, "c": 4.542}, "sites": [["Sr", "2a", 0, 0, 0], ["La", "4h", 0.1677, 0.6677, 0.5], ["Ga", "4g", 0.3866, 0.8866, 0]], "relaxed_in": "r²SCAN", "before_relaxation": {"source": "a calculated one from the Alexandria database", "space_group": "P4/mbm", "cell": {"a": 8.816, "c": 4.102}, "sites": [["Sr", "2a", 0, 0, 0], ["La", "4h", 0.1661, 0.6661, 0.5], ["Ga", "4g", 0.375, 0.875, 0]]}}, "notes_on_the_results": {"notes": ["DFT reaches this structure both by itself and after a learned potential has taken the relaxation's first steps. No distortion of lower symmetry was looked for, except any that an order of spins or orbitals brings, so the crystal may be unstable against one.", "The formation energy is relative to fcc Sr (ferromagnetic in r²SCAN, unlike the real metal; the moments lower that metal by about 8 meV per Sr atom), double hcp La and α-Ga.", "Only some starts reach its moments, and DFT often gives such a metal moments that the real one lacks, so this one's may not be real."]}, "run_times": {"relaxation_and_ground_state": ["The learned potential PET-MAD, first guess at the structure, which DFT may not use (10 atoms): 12 s on 4 vCPUs (AMD EPYC).", "r²SCAN single point, 7 runs (10 atoms): from 15 s (160 k-points, light settings) to 68 s (160 k-points, spin-polarised, light settings) on 4 vCPUs (Intel Xeon), summing to 5.3 min.", "r²SCAN single point, 7 runs (spin-polarised): from 13 s (10 atoms, 300 k-points) to 2.6 min (20 atoms, 96 k-points, light settings) on 16 vCPUs, summing to 5.2 min.", "r²SCAN relaxation, 5 runs: from 8 s (10 atoms, 128 k-points, 5 steps) to 51 s (10 atoms, 160 k-points, spin-polarised, 7 steps) on 16 vCPUs, summing to 2.1 min.", "r²SCAN relaxation (10 atoms, 48 k-points, spin-polarised, 2 steps): 57 s on 4 vCPUs (Intel Xeon).", "r²SCAN single point with band energies (20 atoms, 150 k-points, bands at 58 k-points, spin-polarised): 1.9 min on 16 vCPUs (Intel Xeon).", "Together these used 2.9 vCPU-hours."]}}